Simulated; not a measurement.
{"formula": "Be3Al2Si6O18", "space_group": "P6/mcc", "property": "the electronic and static permittivities, Born charges and optical vibrations at Γ", "method": {"name": "the dielectric response, starting from the crystal as relaxed in revPBE+D3", "program": "our DFT code", "run_in": "revPBE+D3", "as_run": ["Our DFT code calculated the response to a field and the vibrations at Γ by perturbation theory in revPBE+D3, for the relaxed crystal."], "by_quantity": ["birefringence: revPBE+D3, of the electrons alone, at long wavelengths; in size", "refractive index: revPBE+D3, of the electrons alone, at long wavelengths"], "in_general": "Perturbation theory gives the electronic permittivity and, except in most magnets, the Born charges. Where it can't take the ground state's functional, another stands in. Harmonic vibrations give the ions' part. Against measurements, r²SCAN's electronic permittivity was typically 5% off (HSE06's 2%), at worst 31% high or 66% low, and the top frequency 3%. Across 120 crystals, r²SCAN's static permittivity was typically 4% off below 20, and 21% above. Our DFT code gives the electrons' response and force constants. A repeat uses VASP. Our own scripts take slopes where runs give only forces or Berry phases, impose symmetry and sum rules, find the modes, and apply Gonze and Lee's formulas."}, "notes": ["Our DFT code calculated the response to a field and the vibrations at Γ by perturbation theory in revPBE+D3, for the relaxed crystal."], "values": {"electronic_permittivity": 2.52, "static_permittivity": 5.5, "refractive_index": 1.587, "birefringence": 0.004, "lowest_optical_vibration_at_Γ_in_cm⁻¹": 117, "highest_vibration_at_Γ_without_the_longitudinal_shift_in_cm⁻¹": 1228, "highest_vibration_at_Γ_with_the_longitudinal_shift_in_cm⁻¹": 1263}, "structure": {"cell": {"a": 9.276, "c": 9.238}, "sites": [["Be", "6f", 0.5, 0, 0.25], ["Al", "4c", "1/3", "2/3", 0.25], ["Si", "12l", 0.1155, 0.3879, 0], ["O", "12l", 0.0736, 0.7644, 0], ["O", "24m", 0.1451, 0.4989, 0.1458]], "relaxed_in": "revPBE+D3", "starting_structure": "a measured one from the Crystallography Open Database"}, "notes_on_the_results": {"notes": ["Electronic permittivity ε∞, with the ions held: 2.52 in the plane of a and b and 2.51 along c, with a mean of 2.52. Well below the gap and above the vibrations, the mean gives a refractive index of 1.587, and the birefringence is 0.004, with the lower index for a field along c.", "Born charges in e, as means over directions: Be +1.89 (principal values +1.29, +2.15 and +2.23), Al +3.05, Si +3.36 (principal values +3.03, +3.09 and +3.97), O1 −1.79 (principal values −3.30, −1.03 and −1.03), O2 −1.77 (principal values −2.42, −1.81 and −1.08).", "Static permittivity, with the ions free and the cell held: 5.44 in the plane of a and b and 5.70 along c, with a mean of 5.52. Of the 3.01 that the ions add to the mean, 0.61 comes from the vibration at 468 cm⁻¹ (kinetic energy 65% O, 17% Si and 15% Al), 0.38 from that at 499 cm⁻¹ (65% O, 22% Al and 10% Si) and 0.29 from that at 346 cm⁻¹ (68% Al and 25% O). The lowest vibration that adds 0.1 or more is at 245 cm⁻¹ (67% O and 15% Al), and adds 0.11. The polar vibrations' mean frequency, weighted by what each adds and taken over inverse squares, is 476 cm⁻¹. That leaves out those under 245 cm⁻¹, which together add only 0.07.", "Optical vibrations at Γ, without the longitudinal shift, run from 117 to 1228 cm⁻¹, and number 171. The lowest one's kinetic energy is 83% O, and the highest one's 80% O and 16% Si. With the field that a long polar wave brings, the highest frequency in any direction is 1263 cm⁻¹, and that vibration's kinetic energy is 71% O and 26% Si."]}, "run_times": {"this_calculation": ["Our DFT code, revPBE+D3 DFPT Γ-point phonons, permittivity and Born charges with their ground state (58 atoms, 3×3×3 k-mesh): 5.1 min on 16 vCPUs (AMD EPYC)."]}}